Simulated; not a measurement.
{"formula": "TlSe", "space_group": "I4/mcm", "property": "relaxed structure and ground state", "method": {"name": "vdW-DF-cx", "program": "VASP 6.6.1", "in_general": "The crystal is relaxed with density functional theory in VASP, a plane-wave PAW code, using vdW-DF-cx, a nonlocal van der Waals functional, with spin. DFT starts from a learned potential's guess (PET-MAD or PET-OMat) where that lies near the starting structure, and from the starting structure too where the guess goes far. A few collinear magnetic orders are tried wherever a moment survives, and the relaxation keeps the starting symmetry unless such an order lowers it. All this is at 0 K, for perfectly ordered crystals, without zero-point energy, spin–orbit coupling or a Hubbard U. VASP gives the energies, forces and stresses, and our own optimiser moves the atoms and the cell, with the stress corrected for the finite cutoff."}, "structure": {"cell": {"a": 7.942, "c": 7.009}, "sites": [["Tl", "4a", 0, 0, 0.25], ["Tl", "4b", 0, 0.5, 0.25], ["Se", "8h", 0.1851, 0.6851, 0]], "relaxed_in": "vdW-DF-cx", "starting_structure": "a measured one from the Crystallography Open Database", "before_relaxation": {"space_group": "I4/mcm", "cell": {"a": 8.02, "c": 6.971}, "sites": [["Tl", "4a", 0, 0, 0.25], ["Tl", "4b", 0, 0.5, 0.25], ["Se", "8h", 0.1784, 0.6784, 0]]}}, "values": {"volume_Å3_per_atom": 27.63, "density_g_per_cm3": 8.51, "formation_energy_eV_per_atom": -0.257, "band_gap_eV": 0.0, "magnetic_order": "none"}, "measured": ["Measured at an unlisted temperature: a = 8.020 Å and c = 6.971 Å (Bradtmöller et al., Zeitschrift für anorganische und allgemeine Chemie 620, 1073, 1994; COD 1523293). The relaxed volume is 1.4% smaller. In the measured cell, the relaxed fractional coordinates put every atom within 0.08 Å of its measured place."], "notes_on_the_results": {"notes": ["Relaxed TlSe: space group I4/mcm, 8 atoms in the primitive cell, 27.63 Å³ per atom, 8.51 g/cm³", "Neighbours: Tl1 has 8 Se at 3.39 Å and 2 Tl at 3.50 Å. Tl2 has 4 Se at 2.72 Å [TlSe₄ tetrahedron, angles 100 to 115°]. Se has 6 Tl (2 at 2.72 and 4 at 3.39 Å, the nearest two 80° apart).", "Formation energy: −0.257 eV per atom, from hcp Tl (space group P6_3/mmc) and trigonal Se (space group P3_121).", "Magnetism: no moments survive from a start with parallel spins.", "Band gap (vdW-DF-cx): none, as the valence and conduction bands overlap, by at least 0.34 eV. The density of states at the Fermi level, averaged over about 0.1 eV, is 0.06 per eV per atom."]}, "run_times": {"this_calculation": ["VASP, vdW-DF-cx single point (8 atoms, 3×3×3 k-mesh, spin-polarised, light settings): 31 s on 16 vCPUs (AMD EPYC).", "The learned potential PET-OMat, finite-difference Hessian to precondition DFT's relaxation, 3 runs (8 atoms): 9 to 10 s each on 4 vCPUs (AMD EPYC), summing to 28 s.", "VASP, vdW-DF-cx relaxation, 3 runs (8 atoms): from 1.8 min (5×5×5 k-mesh, 3 steps) to 2.1 min (6×6×6 k-mesh, 3 steps) on 16 vCPUs (AMD EPYC), summing to 5.7 min.", "VASP, vdW-DF-cx single point with band energies (8 atoms, 192 k-points, bands at 260 k-points): 2.6 min on 16 vCPUs (AMD EPYC).", "Together these used 2.4 vCPU-hours."]}}